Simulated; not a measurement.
{"property": "binding energies and charge levels of a defect pair", "host": "zinc-blende GaSb", "formula": "GaSb", "space_group": "F-43m", "defect": "Te on a site of Sb next to a vacancy of Sb", "symbol": "Te_Sb–v_Sb", "method": "The defects' values and the gaps are calculated by DFT, and not measured. The main ones are the hybrid HSE06's, with r²SCAN's beside them where those were obtained. The program is the DFT code, a plane-wave PAW code, at 420 eV, with one mean-value k-point in each supercell. In every functional the cell is held at r²SCAN's lattice, and the host's sites and the distances between them are r²SCAN's. At each charge r²SCAN relaxed many starts in the small cell (sites, bonds made or broken, spins and random moves), and the best of those in the main cell. HSE06 then relaxed the best few at the charges that might be stable, with further starts where a carrier might settle on one atom. In the main cell the lowest states' energies add r²SCAN's change from that k-point to a 2×2×2 mesh. Charged cells have Kumagai and Oba's correction (Phys. Rev. B 89, 195205), by our own code, with the static permittivity. Band edges are the perfect crystal's in the same functional, a hybrid's from a coarse mesh plus r²SCAN's change to a fine one, and they aren't shifted to the measured gap. As a check of the size, r²SCAN's lowest structures were relaxed again in the large cell. There is no spin–orbit coupling, dispersion term or vibrational energy. Each run's spin is collinear and fixed. Open shells with no net spin were tried only on dangling bonds in a covalent crystal, or where some moments had turned over by themselves. Holes on separate anions were mostly tried only with parallel spins, so their net spin is undecided.", "known_error": "Against 60 measured levels of pairs, most of them in Si and none a deep one in an oxide, this method's HSE06 missed by 0.09 eV on average and by at most 0.42, so close levels or spins may be in the wrong order, and 14 of the 60 came out metastable or at or beyond a band's edge. Against 18 measured binding energies HSE06 missed by 0.21 eV on average and by at most 0.74, nearly always binding too strongly. Other functionals' values weren't checked against measurements. Levels in wide-gap oxides and nitrides are probably less sure, since they move with the share of exact exchange. The large cell moved about 95% of r²SCAN's levels and bindings by 0.09 eV or less, though it tends to move a layered host's further. Searching 61 defects again, with three times the random moves, found a lower state in HSE06 for 5 of them, by 0.2 to 0.5 eV, and at 7 of 183 stable charges.", "definitions": "The two parts are nearest neighbours of their kinds of site, and an interstitial lies beside its partner or on an atom beside it. A binding energy is the separate parts' energy less the pair's, so it's positive where they attract. At a fixed charge the parts share it in the cheapest way that their counted states allow, which may leave a hole (h⁺) or an electron (e⁻) to the crystal. At a given Fermi level each has its own stable charge, and electrons come and go at that level. A neutral defect is the lowest of its neutral state and its charged ones with their carriers given to the crystal, at the band's edge or self-trapped. Each charge has the lowest sites, shape and spin that were found for it, so a level may join states on unlike sites. Levels are thermodynamic. Stable charges, structures and unlabelled values are HSE06's. A level at or just beyond an edge is of a localised state, and may lie inside the real gap, above all where HSE06's is too narrow. Another functional's values are for the same charges, from its own valence band, and may lie outside its own gap. They're left out where no such state was obtained in it, or its lowest isn't counted. A state isn't counted if a carrier has over 30% of its weight spread on the far half of the atoms, so shallow, hydrogen-like levels are missing, and such a donor or acceptor shows as charged across the gap. Nor is one in which the host breaks down at an extreme charge, by joining its anions with more holes than the parts bring or by further atoms leaving their sites, though most that have a milder charge's shape do count, as do most pairs with v_O at +2. Such states weren't searched in full. A state's energy is its cell's less the perfect cell's, with its electrons exchanged at the valence band's top and no reservoir for its atoms. Its nearest atoms are in Å from its middle. An atom's moment is the spin in its share of the cell, which can be a neighbour's dangling bond's. A small v is a vacancy.", "notes_with_values_in_HSE06_unless_they_name_another_method": ["Some of these results are doubtful; see the notes after them."], "band_gap_eV": {"HSE06": 0.76, "r2SCAN": 0.41}, "binding_energies": {"at_fixed_charge": [{"reaction": "Te_Sb(+1) + v_Sb(+1) → Te_Sb–v_Sb(+2)", "binding_eV": {"HSE06": 0.04, "r2SCAN": 0.02, "r2SCAN_in_the_large_cell": 0.02}}, {"reaction": "Te_Sb(+1) + v_Sb(-1) → Te_Sb–v_Sb(0)", "binding_eV": {"HSE06": 0.69, "r2SCAN": 0.7, "r2SCAN_in_the_large_cell": 0.65}}, {"reaction": "Te_Sb(+1) + v_Sb(-1) + 2 e⁻ → Te_Sb–v_Sb(-2)", "doubt": "Undecided, since in HSE06 it would move by -1.1 eV with the rearranged states that aren't counted.", "binding_eV": {"HSE06": 0.75}}], "by_fermi_level_in_HSE06": [{"fermi_level": "the valence band's top", "reaction": "Te_Sb(+1) + v_Sb(+1) → Te_Sb–v_Sb(+2)", "binding_eV": {"HSE06": 0.04}}, {"fermi_level": "mid-gap", "reaction": "Te_Sb(+1) + v_Sb(+1) + 2 e⁻ → Te_Sb–v_Sb(0)", "binding_eV": {"HSE06": 0.65}}, {"fermi_level": "the conduction band's bottom", "reaction": "Te_Sb(+1) + v_Sb(-1) + 2 e⁻ → Te_Sb–v_Sb(-2)", "doubt": "Undecided, since in HSE06 it would move by -1.1 eV with the rearranged states that aren't counted.", "binding_eV": {"HSE06": 0.75}}], "between_neutral_defects_in_HSE06": {"binding_eV": {"HSE06": 1.16}, "with_their_carriers_in_the_crystal": ["Te_Sb(+1)"]}}, "stable_charges_in_HSE06": [2, 0, -2], "charge_transition_levels": [{"transition": "(+2/0)", "above_valence_band_eV": {"HSE06": 0.07, "r2SCAN": -0.15, "r2SCAN_in_the_large_cell": -0.14}, "below_conduction_band_in_HSE06_eV": 0.68}, {"transition": "(0/-2)", "above_valence_band_eV": {"HSE06": 0.73}, "below_conduction_band_in_HSE06_eV": 0.03}], "levels_of_metastable_charges_between": [{"transition": "(+2/+1)", "above_valence_band_eV": {"HSE06": 0.26}, "below_conduction_band_in_HSE06_eV": 0.5}, {"transition": "(-1/-2)", "above_valence_band_eV": {"HSE06": 0.52}, "below_conduction_band_in_HSE06_eV": 0.23}], "parts_alone": {"Te_Sb": {"stable_charges_in_HSE06": [1], "charge_transition_levels": []}, "v_Sb": {"stable_charges_in_HSE06": [1, -1], "charge_transition_levels": [{"transition": "(+1/-1)", "above_valence_band_eV": {"HSE06": 0.4, "r2SCAN": 0.19, "r2SCAN_in_the_large_cell": 0.18}, "below_conduction_band_in_HSE06_eV": 0.36}], "levels_of_metastable_charges_between": [{"transition": "(+1/0)", "above_valence_band_eV": {"HSE06": 0.51, "r2SCAN": 0.27, "r2SCAN_in_the_large_cell": 0.27}, "below_conduction_band_in_HSE06_eV": 0.25}, {"transition": "(0/-1)", "above_valence_band_eV": {"HSE06": 0.29, "r2SCAN": 0.12, "r2SCAN_in_the_large_cell": 0.09}, "below_conduction_band_in_HSE06_eV": 0.46}], "levels_at_or_just_beyond_an_edge_in_HSE06": [{"transition": "(+3/+1)", "above_valence_band_eV": {"HSE06": -0.08, "r2SCAN": -0.31, "r2SCAN_in_the_large_cell": -0.31}, "below_conduction_band_in_HSE06_eV": 0.84}, {"transition": "(-1/-2)", "above_valence_band_eV": {"HSE06": 0.83, "r2SCAN": 0.61, "r2SCAN_in_the_large_cell": 0.59}, "below_conduction_band_in_HSE06_eV": -0.07}]}}, "states": [{"method": "HSE06, with r²SCAN's change to the finer mesh in its energy", "charge": 4, "stable_for_fermi_levels_eV": null, "net_spin_μB": 0, "structure": "One Te lies on a 4-fold site of Sb, with 4 Ga at 2.66 to 2.81 Å. A 4-fold site of Sb is empty, 4.39 Å from the Te.", "energy_eV": {"HSE06": 5996.477}, "of_which_Kumagai_Oba_correction_eV": 0.78}, {"method": "HSE06, with r²SCAN's change to the finer mesh in its energy", "charge": 3, "stable_for_fermi_levels_eV": null, "net_spin_μB": 1, "structure": "One Te lies on a 4-fold site of Sb, with 4 Ga at 2.74 to 2.79 Å. A 4-fold site of Sb is empty, 4.34 Å from the Te. Its largest moments, in μB, are 0.46 on Ga.", "energy_eV": {"HSE06": 5996.195}, "of_which_Kumagai_Oba_correction_eV": 0.371}, {"method": "HSE06, with r²SCAN's change to the finer mesh in its energy", "charge": 2, "stable_for_fermi_levels_eV": [0.0, 0.07], "net_spin_μB": 0, "structure": "One Ga lies between the sites, with 2 Sb at 2.72 to 2.73 Å and 1 Ga at 2.77 Å. One Te lies on a 4-fold site of Sb, with 3 Ga at 2.70 to 2.74 Å. A 4-fold site of Ga is empty, 1.25 Å from the Ga and 2.49 Å from the Te. A 4-fold site of Sb is empty, 1.97 Å from the Ga and 4.18 Å from the Te. The two empty sites are 2.66 Å apart. Those two atoms are 3.65 Å apart.", "energy_eV": {"HSE06": 5995.676}, "of_which_Kumagai_Oba_correction_eV": 0.118, "nearest_atoms": ["Ga 0.62 0.90 -0.63", "Te -1.67 -0.77 1.67", "Ga 2.58 0.78 -2.59", "Sb 1.31 2.19 1.67", "Sb -1.68 2.19 -1.31", "Ga -3.35 -2.35 0.28", "Ga -0.28 -2.35 3.36", "Ga -3.31 0.68 3.32", "Ga -0.53 -2.63 -3.11", "Ga 3.13 -2.66 0.56"], "next_state_found": {"method": "HSE06, with r²SCAN's change to the finer mesh in its energy", "higher_by_eV": {"HSE06": 0.05}, "net_spin_μB": 0, "structure": "One Te lies on a 4-fold site of Sb, with 4 Ga at 2.72 to 2.89 Å. A 4-fold site of Sb is empty, 4.28 Å from the Te."}}, {"method": "HSE06, with r²SCAN's change to the finer mesh in its energy", "charge": 1, "stable_for_fermi_levels_eV": null, "net_spin_μB": 1, "structure": "One Ga lies between the sites, with 2 Ga at 2.74 to 3.39 Å and 2 Sb at 2.76 to 2.88 Å. One Te lies on a 4-fold site of Sb, with 3 Ga at 2.69 to 2.72 Å. A 4-fold site of Ga is empty, 1.41 Å from the Ga and 2.53 Å from the Te. A 4-fold site of Sb is empty, 1.65 Å from the Ga and 4.22 Å from the Te. The two empty sites are 2.66 Å apart. Those two atoms are 3.73 Å apart. Its largest moments, in μB, are 0.33 on Ga and 0.11 on Ga.", "energy_eV": {"HSE06": 5995.933}, "of_which_Kumagai_Oba_correction_eV": -0.007}, {"method": "HSE06, with r²SCAN's change to the finer mesh in its energy", "charge": 0, "stable_for_fermi_levels_eV": [0.07, 0.73], "net_spin_μB": 0, "structure": "One Ga lies between the sites, with 2 Ga at 2.53 to 2.58 Å and 1 Sb at 2.87 Å. One Te lies on a 4-fold site of Sb, with 3 Ga at 2.69 to 2.70 Å. A 4-fold site of Ga is empty, 1.99 Å from the Ga and 2.55 Å from the Te. A 4-fold site of Sb is empty, 1.15 Å from the Ga and 4.24 Å from the Te. The two empty sites are 2.66 Å apart. Those two atoms are 3.98 Å apart.", "energy_eV": {"HSE06": 5995.821}, "of_which_Kumagai_Oba_correction_eV": 0, "nearest_atoms": ["Ga 1.25 -0.60 0.27", "Te -1.89 1.70 -0.57", "Sb -1.71 -1.21 2.20", "Ga 2.32 0.25 -1.92", "Sb 1.16 1.50 2.22", "Ga 2.43 -2.70 1.05", "Ga -3.55 0.26 -2.12", "Ga -0.49 3.34 -2.18", "Ga -3.54 3.29 0.87", "Ga -0.71 -3.11 -2.39"], "next_state_found": {"method": "HSE06", "higher_by_eV": {"HSE06": 0.34}, "net_spin_μB": 0, "structure": "One Te lies on a 4-fold site of Sb, with 4 Ga at 2.70 to 2.92 Å. A 4-fold site of Sb is empty, 4.40 Å from the Te. Of the host's other atoms, these have drawn together: Ga–Ga from 4.34 to 2.82 Å."}}, {"method": "HSE06, with r²SCAN's change to the finer mesh in its energy", "charge": -1, "stable_for_fermi_levels_eV": null, "net_spin_μB": 1, "structure": "One Te lies on a 4-fold site of Sb, with 4 Ga at 2.71 to 2.94 Å. A 4-fold site of Sb is empty, 4.37 Å from the Te. Of the host's other atoms, these have drawn together: Ga–Ga from 4.34 to 2.85 Å. Its largest moments, in μB, are 0.28 on Ga.", "energy_eV": {"HSE06": 5996.752}, "of_which_Kumagai_Oba_correction_eV": 0.129}, {"method": "HSE06, with r²SCAN's change to the finer mesh in its energy", "charge": -2, "stable_for_fermi_levels_eV": [0.73, 0.76], "net_spin_μB": 0, "structure": "One Te lies on a 4-fold site of Sb, with 4 Ga at 2.71 to 2.96 Å. A 4-fold site of Sb is empty, 4.37 Å from the Te.", "energy_eV": {"HSE06": 5997.276}, "of_which_Kumagai_Oba_correction_eV": 0.374, "nearest_atoms": ["Te 0.00 -1.55 1.54", "Ga 0.80 0.47 -0.46", "Ga 0.85 2.78 -2.76", "Ga -0.88 0.36 -2.86", "Ga -0.87 2.87 -0.35", "Ga 1.56 -3.11 3.11", "Ga -1.59 0.06 3.06", "Ga -1.60 -3.06 -0.06"]}], "search": {"charges_tried": [-4, -3, -2, -1, 0, 1, 2, 3, 4, 5, 6], "r2SCAN_relaxations_in_the_small_cell": 438, "r2SCAN_relaxations_in_the_main_cell": 91, "HSE06_relaxations": 23}, "host_crystal": {"lattice": "relaxed in r²SCAN", "primitive_cell_Å": ["3.0663 -3.0663 0.0000", "-3.0662 0.0000 -3.0659", "3.0663 3.0663 0.0000"], "atoms_Å": ["Ga 3.0663 3.0663 0.0000", "Sb 1.5332 -1.5332 -1.5330"], "static_permittivity_in_r2SCAN_xx_yy_zz": [16.8, 16.8, 16.8], "supercells": {"small": {"atoms": 64, "nearest_image_Å": 12.3}, "main": {"atoms": 216, "nearest_image_Å": 18.4, "matrix": [[3, 6, 3], [3, 0, 3], [3, 0, -3]], "k_point": [0.23, -0.23, -0.25]}, "large": {"atoms": 384, "nearest_image_Å": 24.5}}}, "notes_on_the_results": {"notes_with_values_in_HSE06_unless_they_name_another_method": ["Te_Sb–v_Sb(+2) has more of the host's atoms off their sites than at +4, so its further carriers may be held by the rearranged host as much as by the defect.", "Te_Sb–v_Sb(0) is metastable: in r²SCAN the same atoms are 0.52 eV lower as another defect, which isn't counted and wasn't itself searched. There: One Ga lies 0.35 Å from a 4-fold site of Sb, with 3 Ga at 2.43 to 2.46 Å. One Te lies on a 4-fold site of Sb, with 3 Ga at 2.70 to 2.71 Å. A 4-fold site of Ga is empty, 3.00 Å from the Ga and 2.52 Å from the Te. Those two atoms are 4.53 Å apart.", "Te_Sb–v_Sb(0) has more of the host's atoms off their sites than at +4, so its further carriers may be held by the rearranged host as much as by the defect.", "In r²SCAN, at some Fermi levels, the atoms of Te_Sb–v_Sb are lower as another defect of charge -2, which isn't counted. There: One Ga lies 0.35 Å from a 4-fold site of Sb, with 3 Ga at 2.43 to 2.44 Å. One Te lies on a 4-fold site of Sb, with 3 Ga at 2.70 to 2.71 Å. A 4-fold site of Ga is empty, 3.01 Å from the Ga and 2.52 Å from the Te. Those two atoms are 4.52 Å apart.", "No state of Te_Sb–v_Sb(-3) was found, as each relaxation that ended had changed it into other defects or distorted the whole cell.", "v_Sb(-1) is metastable: in r²SCAN the same atoms are 0.49 eV lower as another defect, which isn't counted and wasn't itself searched. There: One Ga lies 0.33 Å from a 4-fold site of Sb, with 3 Ga at 2.44 to 2.47 Å. A 4-fold site of Ga is empty, 2.99 Å from the Ga.", "v_Sb(-2) is metastable: in r²SCAN the same atoms are 0.91 eV lower as another defect, which isn't counted and wasn't itself searched. There: One Ga lies 0.34 Å from a 4-fold site of Sb, with 3 Ga at 2.44 to 2.45 Å. A 4-fold site of Ga is empty, 3.00 Å from the Ga. Its largest moments, in μB, are 0.11 on Sb and 0.10 on Sb.", "In HSE06, for Fermi levels from 0.31 to 0.76 eV, the atoms of v_Sb are lowest at the charge -3, by up to 1.06 eV, with an atom on or near another's site. That is taken as another defect and isn't counted, so the charges that are given as stable there are only metastable. There: One Ga lies 0.33 Å from a 4-fold site of Sb, with 3 Ga at 2.45 Å. A 4-fold site of Ga is empty, 2.98 Å from the Ga."]}, "run_times": ["search of many r²SCAN relaxations, four at a time, in the small cell, 16 runs (63 to 64 atoms): 682 to 3,351 s each on 16 vCPUs (AMD EPYC, Intel Xeon).", "r²SCAN relaxation, in the main cell, 92 runs: 6 to 43 s each on one H100.", "HSE06 band edges, in the primitive cell (2 atoms): 10 s on 32 vCPUs (AMD EPYC).", "r²SCAN band edges, in the primitive cell, 2 runs (2 atoms): 6 to 26 s each on 32 vCPUs (AMD EPYC).", "HSE06 relaxation, in the main cell, 24 runs: 19 to 130 s each on one H100.", "r²SCAN single point, in the main cell on 2×2×2 k-points, 26 runs: 12 to 24 s each on one H100.", "r²SCAN single point, in the main cell, 11 runs: 5 to 9 s each on one H100.", "r²SCAN relaxation, in the large cell, 4 runs: 14 to 20 s each on one H100.", "r²SCAN relaxation, in the main cell: 540 s on 16 vCPUs (AMD EPYC)."]}